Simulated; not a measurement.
{"material": "amorphous SiO₂/largely crystalline HfO₂ with an oxide layer of 50% Sc and 50% Zr", "family": "dipole layers between amorphous silica and largely crystalline hafnia", "design": {"dopant": "Sc", "codopant": "Zr", "share": 50}, "added_cations_1e14_per_cm2": {"Sc": 3.63, "Zr": 3.63}, "method": "Learned potentials made this structure. NEP89 quenched the two films, and PET-MAD relaxed them, and then, with every mass set to 25 u, melted the middle of the stack at 5000 K, held it at 3200 K for 4.5 ps, cooled it to 1400 K in 9 ps and then to 100 K, and relaxed it. r²SCAN at 500 eV (PAW, Γ point, dipole correction) then relaxed it for up to 12 steps, towards 0.12 eV/Å. Atoms tagged 0 stayed where the potentials put them, and those tagged 2 moved as one body. The undoped stacks' and crystalline oxides' values were calculated beforehand in the DFT code, with the same PAW files. A threshold shift is the vacuum step of a blank, which is the same stack with a layer of HfO₂, less this stack's.", "check_against_measurements": "This method missed its check: for six elements, differences between mean shifts were 0.32 V off, where 0.25 was allowed and predicting no change gives 0.44. That supports a large change's direction, and not its size. The other quantities are unchecked. Measured with Sc alone, in other stacks: −0.05 V for a whole film of its oxide, with fixed charge taken out (Adachi et al., ECS Transactions 11(4), 157, 2007). No measured shift was compared for Zr.", "limits": "There is no silicon channel, gate metal or fixed charge, and the layer was put at the interface by hand. The potentials have no explicit long-range electrostatics. PET-MAD's energies favour large dipoles more than r²SCAN's do, so it probably exaggerates differences between layers. The slab's free faces can set its gap. The melt's height is fixed by an assumed volume for each oxide, which the added thickness mostly repeats.", "note": "This is one small glass. Its step scatters from glass to glass by 0.6 to 1.2 V, depending on the layer, so only the mean of many is a prediction. A state's shares are as the DFT code divides it among the atoms, and another division would give other shares.", "zero_of_the_shifts": "The blank only adds HfO₂ to HfO₂, which should shift nothing, yet its vacuum step lies 0.26 ± 0.05 V from that of the stack with no layer, for an unknown cause. So the zero of these shifts is unsure by about that much, and those from the blank were mostly more negative than the measured ones. This layer's mean shift is negative from the blank and positive from the stack with no layer, so the calculation doesn't show which way it moves a threshold.", "threshold_shift_of_all_cells_V": {"mean": -0.01, "standard_error": 0.059, "cells": 127, "mean_from_the_stack_with_no_layer": 0.251}, "r2SCAN": {"vacuum_step_hafnia_less_silica_eV": -2.814, "slab_gap_eV": 3.519, "highest_filled_state_shares": {"O": 0.96, "Si": 0.03, "Hf": 0.01, "Zr": 0.0, "Sc": 0.0}, "lowest_empty_state_shares": {"O": 0.39, "Si": 0.0, "Hf": 0.6, "Zr": 0.01, "Sc": 0.01}, "threshold_shift_V": 1.475, "largest_force_left_eV_per_angstrom": 0.54, "dopants": {"Sc": {"effective_coordination_number": 4.87, "oxygen_bond_angstrom": 2.066, "share_of_its_oxygens_on_Si": 0.5, "share_of_its_oxygens_on_Hf": 0.6}, "Zr": {"effective_coordination_number": 6.15, "oxygen_bond_angstrom": 2.141, "share_of_its_oxygens_on_Si": 0.38, "share_of_its_oxygens_on_Hf": 0.62}}, "Si_O_Si_bridges": 37, "oxygens_on_one_Si": 22, "O_O_bonds": 0}, "structure_from_the_learned_potentials": {"cell_angstrom": [10.5, 10.5, 29.0], "elements": "O Si O O O O Si O O O Si O O O Si O O Si O Si O Si O O O Si O Si Si O Si Si O O O O Si O O O O O Si O O O O O Si Si Si Si O O O O O O O O Si O O Si Si Si O O Si O Si O Hf O O O Hf Hf Hf O O O Hf Hf O O O Hf Hf O O Hf O O O O Hf O O Hf Hf Hf O O O O O O Hf O Hf O O O O O Hf O Hf Hf O Hf O Hf O O O O O O Hf O Hf O O O O O Hf Hf O O O O O O O Zr Sc O O Sc Zr Zr O O O Sc O Sc O O Zr O O O", "tags": "1010111101100101101110101000101111011100001000010010101001000001011011002222222111221221121211111221122211222111212121212121212122112212121112111111111111111111111111", "positions_angstrom": [[2.459, 0.154, 14.028], [9.276, 6.598, 8.911], [1.387, 0.048, 10.749], [2.996, 5.014, 5.194], [6.569, 1.332, 11.255], [0.574, 9.992, 16.216], [3.892, 6.432, 13.458], [10.412, 1.334, 12.959], [1.563, 6.036, 6.925], [8.582, 6.234, 10.314], [0.275, 1.143, 11.315], [9.256, 2.443, 7.478], [2.486, 1.594, 8.918], [10.124, 2.021, 15.566], [8.118, 1.306, 7.367], [9.303, 0.97, 10.616], [3.688, 5.46, 12.182], [5.619, 5.34, 8.465], [4.746, 3.228, 10.898], [2.836, 0.394, 9.983], [9.686, 6.503, 13.391], [3.418, 9.474, 7.448], [6.354, 10.352, 13.871], [8.483, 7.932, 8.392], [1.279, 4.781, 16.404], [4.455, 5.193, 5.897], [5.246, 6.572, 5.534], [1.819, 4.564, 6.261], [6.424, 5.445, 14.342], [4.248, 5.209, 7.554], [6.229, 0.362, 15.358], [1.119, 3.91, 10.285], [4.707, 7.782, 13.175], [0.19, 4.824, 11.228], [0.328, 7.123, 8.857], [0.361, 8.886, 13.206], [0.107, 2.567, 14.007], [2.614, 4.501, 10.093], [0.644, 3.569, 8.765], [4.739, 2.2, 7.611], [10.146, 8.079, 6.483], [4.772, 8.794, 6.872], [9.431, 8.146, 13.249], [6.522, 4.073, 7.946], [7.016, 1.912, 6.333], [3.622, 9.763, 9.05], [6.17, 6.789, 7.992], [8.198, 3.307, 10.71], [5.922, 2.996, 6.855], [5.887, 7.631, 6.619], [7.848, 1.752, 10.324], [8.675, 8.676, 6.967], [4.773, 1.089, 15.708], [8.685, 10.321, 7.016], [1.118, 2.498, 11.077], [0.257, 4.085, 6.158], [2.465, 3.141, 6.782], [8.76, 8.813, 14.697], [2.119, 8.528, 7.301], [7.323, 1.287, 8.782], [10.026, 3.853, 7.612], [3.101, 0.407, 6.715], [5.366, 3.873, 5.595], [4.04, 4.662, 10.829], [0.922, 7.451, 7.364], [5.056, 1.824, 11.635], [4.751, 2.123, 13.182], [9.201, 5.213, 8.012], [3.553, 0.38, 16.597], [5.155, 5.493, 9.987], [3.167, 1.871, 7.463], [7.318, 8.254, 6.129], [9.961, 2.108, 22.277], [8.606, 9.112, 23.737], [3.355, 5.608, 23.747], [8.605, 5.607, 23.738], [9.973, 5.607, 22.27], [7.304, 3.855, 23.376], [9.973, 9.109, 22.268], [9.78, 5.399, 20.054], [7.475, 1.377, 15.785], [7.271, 5.57, 19.87], [2.059, 7.358, 23.377], [7.31, 7.358, 23.368], [7.3, 7.059, 17.826], [8.547, 0.372, 21.787], [6.156, 2.11, 23.805], [5.732, 2.148, 18.633], [8.551, 7.269, 19.604], [3.297, 3.85, 21.796], [4.57, 3.901, 18.206], [2.051, 0.36, 23.384], [9.565, 3.844, 13.97], [4.562, 9.158, 20.072], [4.27, 0.424, 18.098], [9.585, 0.736, 17.972], [8.692, 7.336, 16.162], [0.903, 2.108, 23.806], [5.826, 3.856, 21.992], [8.734, 4.947, 11.748], [3.189, 4.033, 19.674], [4.721, 5.608, 22.274], [0.577, 3.856, 21.994], [6.165, 5.613, 23.797], [1.457, 0.611, 18.765], [9.601, 2.083, 20.202], [3.31, 7.36, 21.792], [5.825, 0.362, 21.992], [4.709, 2.109, 22.283], [9.672, 3.545, 17.916], [3.095, 0.06, 19.754], [3.136, 9.371, 16.339], [6.166, 9.107, 23.798], [6.775, 0.446, 18.414], [5.836, 7.36, 21.98], [7.31, 8.897, 19.753], [7.304, 0.361, 23.376], [7.102, 3.692, 17.968], [4.72, 9.11, 22.276], [8.379, 0.412, 19.679], [3.347, 2.111, 23.765], [5.87, 5.552, 18.474], [8.548, 3.849, 21.788], [8.463, 3.736, 19.684], [0.914, 5.612, 23.801], [7.044, 2.234, 20.1], [3.355, 9.111, 23.748], [4.192, 2.078, 20.075], [0.577, 0.362, 21.993], [3.296, 0.372, 21.798], [0.649, 5.648, 14.707], [4.796, 5.522, 14.484], [2.052, 3.855, 23.383], [8.598, 2.11, 23.756], [2.059, 8.806, 19.311], [0.588, 7.359, 21.984], [8.169, 8.364, 12.299], [8.561, 7.36, 21.783], [6.004, 8.96, 18.232], [0.498, 5.25, 18.141], [9.77, 9.244, 20.029], [0.913, 9.105, 23.8], [4.576, 5.577, 20.15], [10.17, 7.166, 18.269], [7.041, 5.243, 12.877], [1.575, 3.233, 14.048], [0.326, 7.37, 15.657], [0.335, 9.292, 18.179], [3.378, 7.345, 19.674], [8.859, 9.024, 17.309], [2.385, 6.738, 14.126], [3.176, 1.935, 14.251], [0.725, 2.017, 17.512], [1.727, 8.994, 14.714], [6.248, 9.518, 16.317], [6.816, 4.237, 15.346], [7.034, 6.877, 14.938], [9.108, 10.498, 15.936], [2.492, 1.619, 16.444], [6.57, 8.463, 13.467], [9.241, 5.373, 16.19], [1.543, 3.361, 18.808], [8.444, 3.495, 16.06], [2.151, 5.781, 19.203], [4.786, 7.274, 18.185], [3.939, 0.761, 11.101]]}, "structure_after_r2SCAN": {"cell_angstrom": [10.5, 10.5, 29.0], "elements": "O Si O O O O Si O O O Si O O O Si O O Si O Si O Si O O O Si O Si Si O Si Si O O O O Si O O O O O Si O O O O O Si Si Si Si O O O O O O O O Si O O Si Si Si O O Si O Si O Hf O O O Hf Hf Hf O O O Hf Hf O O O Hf Hf O O Hf O O O O Hf O O Hf Hf Hf O O O O O O Hf O Hf O O O O O Hf O Hf Hf O Hf O Hf O O O O O O Hf O Hf O O O O O Hf Hf O O O O O O O Zr Sc O O Sc Zr Zr O O O Sc O Sc O O Zr O O O", "tags": "1010111101100101101110101000101111011100001000010010101001000001011011002222222111221221121211111221122211222111212121212121212122112212121112111111111111111111111111", "positions_angstrom": [[2.92, -0.539, 13.914], [9.276, 6.598, 8.911], [1.383, -0.106, 10.56], [2.996, 5.014, 5.194], [6.624, 1.097, 11.231], [1.124, 9.24, 16.173], [4.488, 5.829, 13.632], [10.76, 0.671, 12.877], [1.563, 6.036, 6.925], [8.44, 6.088, 10.187], [0.288, 0.9, 11.224], [9.256, 2.443, 7.478], [2.486, 1.594, 8.918], [10.649, 1.084, 15.564], [8.118, 1.306, 7.367], [9.281, 0.795, 10.619], [4.105, 4.926, 12.355], [5.619, 5.34, 8.465], [4.89, 2.984, 10.778], [2.837, 0.358, 9.944], [10.276, 5.701, 13.982], [3.418, 9.474, 7.448], [7.169, 9.714, 13.71], [8.483, 7.932, 8.392], [2.391, 4.181, 16.514], [4.455, 5.193, 5.897], [5.246, 6.572, 5.534], [1.819, 4.564, 6.261], [6.916, 4.748, 14.649], [4.248, 5.209, 7.554], [6.82, -0.427, 15.221], [1.108, 3.78, 10.304], [5.332, 7.149, 13.331], [0.173, 4.748, 11.21], [0.328, 7.123, 8.857], [0.936, 7.969, 13.082], [0.365, 1.8, 14.028], [2.646, 4.304, 10.297], [0.644, 3.569, 8.765], [4.739, 2.2, 7.611], [10.146, 8.079, 6.483], [4.772, 8.794, 6.872], [10.052, 7.245, 13.38], [6.522, 4.073, 7.946], [7.016, 1.912, 6.333], [3.622, 9.763, 9.05], [6.17, 6.789, 7.992], [8.229, 3.171, 10.668], [5.922, 2.996, 6.855], [5.887, 7.631, 6.619], [7.865, 1.621, 10.313], [8.675, 8.676, 6.967], [5.283, 0.136, 15.426], [8.685, 10.321, 7.016], [0.963, 2.364, 11.095], [0.257, 4.085, 6.158], [2.465, 3.141, 6.782], [9.401, 8.037, 14.705], [2.119, 8.528, 7.301], [7.323, 1.287, 8.782], [10.026, 3.853, 7.612], [3.101, 0.407, 6.715], [5.366, 3.873, 5.595], [4.164, 4.398, 10.839], [0.922, 7.451, 7.364], [5.135, 1.62, 11.598], [4.956, 1.847, 13.181], [9.201, 5.213, 8.012], [4.154, -0.503, 16.438], [5.147, 5.368, 9.998], [3.167, 1.871, 7.463], [7.318, 8.254, 6.129], [10.906, 0.844, 22.125], [9.551, 7.848, 23.585], [4.301, 4.344, 23.595], [9.551, 4.344, 23.586], [10.919, 4.343, 22.118], [8.25, 2.592, 23.224], [10.919, 7.845, 22.116], [10.693, 4.161, 20.004], [7.912, 0.598, 15.93], [8.202, 4.318, 19.65], [3.004, 6.094, 23.225], [8.256, 6.095, 23.216], [8.235, 5.846, 17.691], [9.493, -0.892, 21.635], [7.101, 0.846, 23.653], [6.622, 0.898, 18.488], [9.427, 6.028, 19.509], [4.243, 2.586, 21.644], [5.448, 2.635, 18.024], [2.996, -0.904, 23.232], [9.571, 2.786, 14.092], [5.439, 7.949, 19.856], [4.919, -0.488, 17.896], [10.088, -0.233, 17.891], [9.498, 6.307, 16.022], [1.849, 0.844, 23.654], [6.772, 2.592, 21.84], [8.742, 4.82, 11.616], [4.134, 2.774, 19.54], [5.667, 4.344, 22.122], [1.523, 2.592, 21.842], [7.111, 4.349, 23.645], [2.192, -0.684, 18.646], [10.595, 0.86, 20.057], [4.255, 6.096, 21.64], [6.771, -0.902, 21.84], [5.655, 0.846, 22.131], [10.541, 2.509, 17.817], [3.937, -1.198, 19.549], [3.661, 8.499, 16.202], [7.112, 7.843, 23.646], [7.479, -0.892, 18.363], [6.782, 6.096, 21.828], [8.158, 7.614, 19.643], [8.25, -0.903, 23.224], [7.988, 2.431, 17.954], [5.666, 7.846, 22.124], [9.175, -0.906, 19.57], [4.292, 0.847, 23.613], [6.794, 4.277, 18.194], [9.494, 2.585, 21.636], [9.36, 2.457, 19.586], [1.86, 4.348, 23.649], [7.988, 0.913, 19.966], [4.3, 7.847, 23.596], [5.164, 0.856, 19.983], [1.523, -0.901, 21.841], [4.242, -0.892, 21.646], [1.509, 4.852, 14.934], [5.292, 4.888, 14.708], [2.998, 2.591, 23.231], [9.543, 0.846, 23.604], [3.0, 7.528, 18.995], [1.534, 6.095, 21.832], [8.72, 7.031, 12.484], [9.506, 6.096, 21.631], [7.02, 7.657, 17.947], [1.44, 4.094, 18.241], [10.68, 8.02, 19.848], [1.859, 7.842, 23.648], [5.524, 4.315, 19.975], [11.057, 5.971, 18.284], [7.414, 4.46, 13.17], [1.772, 2.668, 14.141], [1.144, 6.709, 15.941], [1.213, 7.958, 17.898], [4.357, 6.112, 19.503], [9.521, 7.932, 17.293], [2.99, 6.159, 14.257], [3.48, 1.275, 14.241], [1.353, 0.798, 17.553], [2.275, 8.281, 14.61], [6.924, 8.617, 16.038], [7.335, 3.79, 15.921], [7.619, 6.166, 15.094], [9.592, 9.607, 16.034], [3.071, 0.726, 16.339], [7.193, 7.736, 13.708], [10.219, 4.385, 16.178], [2.438, 2.164, 18.68], [9.113, 2.629, 16.09], [3.06, 4.542, 19.338], [5.719, 6.034, 17.96], [3.863, 0.683, 11.156]]}, "run_times": ["melt and quench of 2 cells with the learned potential PET-MAD, 64 runs (166 atoms): 2,042 to 5,586 s each on 4 vCPUs (AMD EPYC, Intel Xeon).", "r²SCAN relaxation, 128 runs (166 atoms): 121 to 901 s each on 16 vCPUs (AMD EPYC, Intel Xeon).", "HSE06 single point, 4 runs (166 atoms): 577 to 1,641 s each on 16 vCPUs (AMD EPYC, Intel Xeon)."]}